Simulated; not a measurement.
{"formula": "Sn5W8O22", "space_group": "P6_3/m", "property": "point defect", "of": {"defect": "Cl on O's site", "site": ["O", "2a", 0, 0, 0.25]}, "method": {"name": "r²SCAN supercell at one k-point, searched from several starting structures in PBEsol, relaxed in VASP, given its energies by single points in our DFT code, corrected for its size, and set against HSE06's band edges", "program": "VASP 6.6.1 for the supercells' structures, with our DFT code for their energies, our DFT code for the band edges and the permittivity, and pydefect 0.10.1 for the correction", "known_error": "Twenty donors' levels were 0.15 eV from measured ones on average, but the seven deeper than 0.1 eV were 0.4 off and the worst 1.4; formation energies were 0.5 eV off for Schottky and Frenkel pairs, nearly all in halides, and a like calculation of neutral oxygen vacancies was 0.8 eV off. All those tests but the oxygen vacancies' had VASP's energies for the supercells, and not our DFT code's. The cells weren't relaxed again in our DFT code, which would usually change the energies only slightly."}, "notes": ["Only the nearest neighbours are listed, so longer bonds may be left out.", "The remaining notes are on the crystal's structure and ground state.", "The gap in r²SCAN is typically 20 to 30% too narrow, by our tests."], "caution": "Some of these results are doubtful; see the notes after them.", "structure": {"cell": {"a": 7.735, "c": 18.634}, "sites": [["Sn", "4f", "1/3", "2/3", 0.0681], ["Sn", "6h", 0.1153, 0.3109, 0.25], ["W", "4f", "1/3", "2/3", 0.6702], ["W", "12i", 0.0561, 0.2225, 0.5599], ["O", "2a", 0, 0, 0.25], ["O", "6h", 0.4656, 0.1657, 0.25], ["O", "12i", 0.0563, 0.2334, 0.1224], ["O", "12i", 0.1219, 0.465, 0.6246], ["O", "12i", 0.1336, 0.72, 0.0029]], "relaxed_in": "r²SCAN", "starting_structure": "a calculated one from the Open Quantum Materials Database"}, "values": {"host_band_gap_eV": 2.36, "stable_charges": [1, 0], "further_charges_may_be_stable": true, "transition_levels": [{"charges": "+1/0", "above_valence_band_eV": null, "below_conduction_band_eV": null}], "formation_energy_with_fermi_level_at_valence_band_top_eV": {"+1": -0.47, "0": null}, "formation_energy_with_fermi_level_in_mid_gap_eV": 0.71, "growth_for_these_energies": {"favours_the_defect": "most", "chemical_potentials_from_elements_at_0_K_eV": {"Cl": -1.71, "O": -2.93}, "in_equilibrium_with": ["the phases into which the crystal would decompose, in its place", "elemental Sn", "solid W₁₇O₄₇ from the Materials Project", "solid W₁₈O₄₉ from the Materials Project", "solid SnCl₂ from the Materials Project"]}}, "ground_state": {"method": "r²SCAN", "program": "our DFT code", "energy_above_hull_meV_per_atom": 6, "magnetic_order": "none"}, "notes_on_the_results": {"notes": ["Charges from +1 to −1 were calculated, in a supercell of 210 atoms whose images lie 13.4 Å apart. There, at one mean-value k-point, away from Γ, VASP relaxed twelve defect structures with PBEsol, and then, with r²SCAN, the best at each charge that the defect held. A relaxation stops, often at its first step in the second functional, once it is predicted to gain under 4 meV more in the first or 8 meV in the second, and that gain is counted. One that runs out of steps may have up to 50 meV left. The size correction (after Kumagai and Oba) uses a static permittivity of 16 to 25 by axis. Of three sites it is on the one that is lowest at a charge of +1, by 0.20 and 0.55 eV in PBEsol. Its other charges were started only there, and on another site its levels may differ. Of the five sites that O has, only three were calculated.", "Aligned by the mean electrostatic potential, HSE06's valence-band top lies 0.32 eV below r²SCAN's, and its conduction-band bottom 0.38 eV above r²SCAN's, whose gap is 1.66 eV with the supercell's settings. These values leave out spin–orbit coupling, which narrows the ground state's gap by 0.07 eV. Unless it is said below, a deep level stays put while those edges move, so its depth changes by that edge's shift.", "The formation energies and levels are from single points in our DFT code with r²SCAN, at the same k-point, on the structures that VASP relaxed: the perfect cell's and the defect's at charges of +1, 0 and −1. The elements' energies are our DFT code's too, as the chemical potentials are. The structures, the spins, the orbitals that decide which states count, the trapped electron's binding and the band masses are VASP's. So are r²SCAN's own gap and band edges above.", "The level (+1/0) isn't settled: at a charge of 0, the search for a trapped electron found only one that has at most a quarter of its orbital on any one atom, and whose depth this method can't give. It isn't known whether the defect can turn negative.", "At a charge of +1, it has 3 Sn at 2.59 Å and 6 O at 2.88 Å, where O had 3 Sn at 2.11 Å and 6 O at 2.88 Å.", "These energies put the crystal 6 meV per atom above its competing phases of other formulas, which is within the functional's error, so it is taken as level with them, which narrows the chemical potentials' range or fixes them.", "At a charge of −1 the extra electrons spread widely from each of the search's usual starting structures that settled in PBEsol, whose conduction band lies too low. So three distorted starting structures were relaxed again at a k-point where that band lies 0.08 eV higher. None gave a settled structure with those electrons localised in the gap. A DX centre isn't ruled out.", "These further numbers aren't settled. A state at a charge of 0 isn't counted, since a carrier might trap itself more deeply. If it is counted, then by r²SCAN's own states, at +1, 0 and −1, (+1/0) lies 0.10 eV below the conduction-band bottom. A carrier in a wide orbital is counted from its band edge there, and moves with it from r²SCAN to HSE06. The energy of an electron in a wide orbital depends on the cell. At its one k-point, the perfect crystal's lowest empty level lies 0.04 eV above the conduction-band bottom. At a charge of 0 the search for a trapped electron found one that is bound by 0.41 eV, but only 12% of it lies on its leading atom. The distortion that traps the electron costs 0.31 eV, so that its light would peak at 1.64 eV.", "These numbers aren't settled, and are only for information. With the Fermi level at the valence-band top, the formation energy came out at 1.80 eV or less at a charge of 0. A bound isn't a run's energy, but that of the next charge with a weakly bound carrier added.", "With the Fermi level at the valence-band top, the formation energy is 4.19 eV at a charge of −1. By these runs that charge is never stable, and in a larger cell the defect may not keep it.", "Cl₂ and O₂ are taken as no richer than at 1000 K and 1 bar, and all else is at 0 K. With the Fermi level less than 0.47 eV above the valence-band top its energy is below zero, so it would form until it had pushed the Fermi level back. The supercell's shape and volume were held, and the strain around this Cl reaches its images, so the formation energies may be too high or too low."]}, "run_times": {"this_property": ["Our DFT code, HSE06 single point with band energies (70 atoms, 9 k-points, bands at 1 k-point): 3.8 min on 32 vCPUs (AMD EPYC).", "Our DFT code, r²SCAN single point with band energies (70 atoms, 32 k-points, bands at 4 k-points): 19 s on 16 vCPUs (AMD EPYC).", "Our DFT code, r²SCAN DFPT Γ-point phonons, permittivity and Born charges with their ground state (70 atoms, 32 k-points, further k-points of its own for the field's response): 17 min on 16 vCPUs (AMD EPYC).", "pydefect, finite-size charge corrections, 22 runs: 2 to 12 s each on 4 vCPUs, summing to 86 s.", "Our DFT code, r²SCAN single point, 3 runs (210 atoms, 1 k-point): from 5.7 min to 9.5 min (both of those: charged cell) on 4 vCPUs (Intel Xeon), summing to 21 min.", "Our DFT code, r²SCAN single point (210 atoms, 1 k-point, spin-polarised): 9.9 min on 16 vCPUs (Intel Xeon).", "Its runs, timed or not, include those on the perfect crystal, and any on an element, but not those behind its hull of competing phases."]}}